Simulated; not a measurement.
{"formula": "Bi2Mo3O12", "space_group": "C2/c", "property": "spin–orbit splittings at the band edges", "method": {"name": "r²SCAN with spin–orbit coupling", "program": "dft", "known_error": "In our tests on 11 semiconductors with no atom heavier than tellurium, r²SCAN's split-off energies were typically 5% under the measured ones (in Carrier and Wei, arXiv:cond-mat/0403409), while its gaps are usually too narrow, and its spin splittings have had only one test against measurement (Sakano et al., arXiv:1205.3005)."}, "notes": ["The bands, and so the gap, were made self-consistent with spin–orbit coupling, with no atom moved.", "The crystal has an inversion, which with time reversal keeps every level twofold, so no band's spins are split.", "The ground state's gap with the coupling is from another run, whose band edges were sought in another way.", "Coordinates of k are in the reciprocal axes of the conventional cell.", "The remaining notes are on the crystal's structure and ground state.", "With spin–orbit coupling a gap in r²SCAN is usually too narrow, so it needn't be nearer the real one than the gap without."], "caution": "The crystal's structure or ground state is in some doubt; see the notes after the results.", "values": {"r²SCAN_gap_without_the_coupling_eV": 2.96, "r²SCAN_gap_with_the_coupling_eV": 2.67, "valence_top_at": "Γ", "conduction_bottom_at": "near k = (0.17, 0, −0.25)", "valence_spin_splitting_meV": 0, "valence_spin_splitting_coefficient_α_eV_Å": 0, "conduction_spin_splitting_meV": 0, "conduction_spin_splitting_coefficient_α_eV_Å": 0}, "measured": ["Measured on Bi2Mo3O12 (P21/c): band gap 2.88 eV."], "structure": {"cell": {"a": 7.685, "b": 11.733, "c": 11.493, "beta": 108.81}, "sites": [["Bi", "8f", 0.1665, 0.1153, 0.093], ["Mo", "4e", 0, 0.8757, 0.25], ["Mo", "8f", 0.1449, 0.393, 0.5524], ["O", "8f", 0.0579, 0.4614, 0.9211], ["O", "8f", 0.0573, 0.2902, 0.4428], ["O", "8f", 0.1166, 0.2038, 0.8848], ["O", "8f", 0.1375, 0.0455, 0.4619], ["O", "8f", 0.1709, 0.0386, 0.7218], ["O", "8f", 0.2305, 0.3208, 0.6929]], "relaxed_in": "r²SCAN", "starting_structure": "a guess, made by putting other elements into another crystal's structure, and relaxing or resizing it with learned potentials"}, "ground_state": {"method": "r²SCAN", "program": "dft", "energy_above_hull_meV_per_atom": 0, "magnetic_order": "none"}, "notes_on_the_results": {"notes": ["Without the coupling, neither edge is a threefold level that lies clear of the other bands, so no split-off energy is given.", "The remaining notes are on the crystal's structure and ground state.", "The ground state's band edges weren't searched for again with spin–orbit coupling, so its gap with that may be too wide.", "Without spin–orbit coupling, a wide gap in r²SCAN of an oxide of Bi is typically within about 10% of the measured edge of absorption."]}, "run_times": {"this_property": ["r²SCAN+SOC single point with band energies (34 atoms, 18 k-points, with a search for the band edges over many further k-points): 50 s on 16 vCPUs (AMD EPYC)."]}}